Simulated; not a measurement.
{"formula": "SrSnO3", "space_group": "Cmcm", "property": "self-trapping of a carrier as a small polaron", "of": {"carrier": "electron"}, "method": {"name": "r²SCAN supercell at one k-point, searched from several distortions in PBEsol, with the carrier's self-interaction avoided by taking its energy from an orbital of the distorted, neutral cell and its forces from a run with a twentieth of it, and corrected for the cell's size", "program": "VASP 6.6.1, with our DFT code for the permittivities, and pydefect 0.10.1 for the correction", "known_error": "In 34 cases in oxides and halides, of which only three were free holes, it agreed with measurement on whether a carrier traps itself."}, "notes": ["A starting distortion around a single atom was calculated for Sn, and for no other element.", "The values leave out spin–orbit coupling.", "The remaining notes are on the crystal's structure and ground state.", "The gap in r²SCAN is typically 20 to 30% too narrow, by our tests."], "structure": {"cell": {"a": 3.187, "b": 10.78, "c": 7.706}, "sites": [["Sr", "4c", 0, 0.2562, 0.25], ["Sn", "4a", 0, 0, 0], ["O", "4c", 0, 0.9337, 0.25], ["O", "8f", 0, 0.3748, 0.5489]], "relaxed_in": "r²SCAN", "starting_structure": "a calculated one from the Alexandria database"}, "values": {"trapping_energy_eV": 0.0}, "ground_state": {"method": "r²SCAN", "program": "our DFT code", "energy_above_hull_meV_per_atom": 68, "magnetic_order": "none"}, "notes_on_the_results": {"notes": ["The supercell has 50 atoms, and its images lie 9.5 Å apart. In that cell, at one mean-value k-point, away from Γ, VASP relaxed two starting distortions with PBEsol, in which none bound the electron, and then the likeliest that hadn't stayed localised with r²SCAN. In r²SCAN, at that k-point, the undistorted cell's lowest empty orbital is 47% on O, 46% on Sn and 7% on Sr, counting only what lies within spheres about the atoms, which would miss much of it if it is s-like.", "No self-trapped electron was found. Held on a single Sn (one with 6 O neighbours), it costs 0.62 eV more than a free electron at the conduction-band bottom, and is on the verge of spreading out. So the trapping energy is given as 0. A large polaron, wider than the cell, isn't ruled out.", "The remaining notes are on the crystal's structure and ground state.", "The crystal lies 68 meV per atom above another structure of this formula, a measured one (COD 9014162) in space group Pnma."]}, "run_times": {"this_property": ["Our DFT code, r²SCAN single point (10 atoms, 80 k-points): 4 s on 4 vCPUs (AMD EPYC).", "Our DFT code, r²SCAN DFPT Γ-point phonons, permittivity and Born charges with their ground state (10 atoms, 80 k-points, further k-points of its own for the field's response): 31 s on 16 vCPUs (Intel Xeon).", "pydefect, finite-size charge corrections, 2 runs: 2 s each on 4 vCPUs (AMD EPYC)."]}}